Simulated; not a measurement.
{"formula": "TlInNpBr6", "space_group": "P4_2nm", "property": "relaxed structure and formation energy", "method": {"name": "r²SCAN+U (U = 1 eV on Np)", "program": "dft", "known_error": "On 18 oxides and halides of Np and Pu in our tests, each left out of the fit of its elements' energies, it missed measured formation enthalpies by 0.04 eV per atom on average, but, partly against estimated enthalpies, it put some halides 0.05 to 0.27 too low."}, "notes": ["A learned potential took the relaxation's first steps, and DFT finished it. No distortion of lower symmetry was looked for, except any that an order of spins or orbitals brings, so the crystal may be unstable against one.", "The values with spin–orbit coupling rest on a further run, with no atom moved and the spins started along c. All the others leave it out.", "The hull is built from a list of measured and predicted phases of these elements, in the same method. Most of those were relaxed by a learned potential and then loosely by DFT, which in a few left the potential's cell as it was.", "The energies of the metals with a U, and of O₂, F₂ and Cl₂, each have a shift that is fitted to measured formation enthalpies.", "In our tests on halides, partly against estimated enthalpies, the method favoured trivalent Np too much, by up to 0.25 eV per atom, which bears on the energy above the hull.", "A label such as Br1 counts that element's sites, in the structure's order.", "Our list of phases has no other structure of this formula, so none was compared.", "The moments on neptunium are the spins alone, without the orbital moment, which opposes the spin and is usually as large or larger. The real moments on neptunium, and their order, may be quite different, or they may vanish.", "Neptunium has no stable isotope, so this crystal is radioactive.", "Its gap is called direct or indirect in the zone of the magnetic cell, which is twice as large as the crystal's primitive cell and folds its bands.", "The formation energy isn't corrected for spin–orbit coupling.", "In our tests on NpO₂ and PuO₂, the gap in r²SCAN+U was 0.9 to 1.4 eV too narrow (against the measured gaps in McCleskey et al., J. Appl. Phys. 113, 013515, 2013).", "r²SCAN+U can choose the wrong magnetic order, or give one to a crystal that really has none."], "caution": "Some of these results are doubtful; see the notes after them.", "structure": {"cell": {"a": 7.359, "c": 13.778}, "sites": [["Tl", "2a", 0, 0, 0], ["In", "2a", 0, 0, 0.3305], ["Np", "2a", 0, 0, 0.6642], ["Br", "4c", 0.182, 0.182, 0.5154], ["Br", "4c", 0.1867, 0.1867, 0.8089], ["Br", "4c", 0.2342, 0.2342, 0.1659]], "relaxed_in": "r²SCAN+U (U = 1 eV on Np)", "before_relaxation": {"source": "a calculated one from the Alexandria database", "space_group": "P4_2nm", "cell": {"a": 7.383, "c": 13.913}, "sites": [["Tl", "2a", 0, 0, 0], ["In", "2a", 0, 0, 0.333], ["Np", "2a", 0, 0, 0.666], ["Br", "4c", 0.1806, 0.1806, 0.5175], ["Br", "4c", 0.1863, 0.1863, 0.8098], ["Br", "4c", 0.2344, 0.2344, 0.1682]]}}, "values": {"formation_energy_eV_per_atom": -1.294, "energy_above_hull_meV_per_atom": 134, "band_gap_eV": 1.08, "gap_is_direct": true, "least_direct_gap_eV": 1.08, "density_g_per_cm3": 4.61, "volume_Å3_per_atom": 41.45, "magnetic_order": "antiferromagnetic", "kind_of_order_is_decided_in_this_method": true, "net_moment_μB_per_formula_unit": 0.0, "band_gap_with_spin_orbit_eV": 1.02, "dimensions_of_bonding": 3, "is_polar": true, "nearest_neighbours_Å": {"Np–Br": 2.77, "In–Br": 3.17, "Tl–Br": 3.27}, "neighbours": {"Tl": "6 Br (2 at 3.27, 2 at 3.32 and 2 at 3.34 Å) [TlBr₆ octahedron, angles 73 to 97°]", "In": "6 Br (2 at 3.17, 2 at 3.27 and 2 at 3.33 Å) [InBr₆ octahedron, angles 73 to 96°]", "Np": "6 Br (2 at 2.77, 2 at 2.78 and 2 at 2.79 Å) [NpBr₆ octahedron, angles 85 to 93°]", "Br1": "1 Np at 2.79 Å, 1 In at 3.17 Å and 1 Tl at 3.32 Å", "Br2": "1 Np at 2.78 Å, 1 Tl at 3.27 Å and 1 In at 3.27 Å", "Br3": "1 Np at 2.77 Å, 1 In at 3.33 Å and 1 Tl at 3.34 Å"}, "lowest_mixture_of_other_formulas": [{"formula": "TlInBr3", "space_group": "P-3", "share_of_atoms": 0.556, "formation_energy_eV_per_atom": -0.991, "structure_is_by_analogy": true}, {"formula": "NpBr3", "space_group": "P6_3/m", "share_of_atoms": 0.444, "formation_energy_eV_per_atom": -1.975, "structure_is_from": "the Materials Project"}], "energy_above_that_mixture_meV_per_atom": 134}, "notes_on_the_results": {"notes": ["Through its 6 Br, Tl shares edges with 1 In and 1 Np, and corners with 4 In and 4 Np. Through its 6 Br, In shares edges with 1 Tl and 1 Np, and corners with 4 Tl and 4 Np. Through its 6 Br, Np shares edges with 1 Tl and 1 In, and corners with 4 Tl and 4 In.", "The formation energy is relative to hcp Tl, tetragonal In, Np's fitted energy and solid Br₂.", "The spins lie 7.4 Å or more apart and hardly couple, so they would be paramagnetic at all but the lowest temperatures.", "Occupations of the f shells' natural orbitals, out of 1 for each spin, with U = 1 eV on Np: Np, majority 1.00 × 3, 0.18, 0.17 × 2, 0.00 and minority 0.09 × 3, 0.03, 0.02 × 2, 0.00. These 5f orbitals are found without spin–orbit coupling, which would mix them, so the real states are combinations of them.", "The electrons with a U may settle in several states, and this is the lowest that a search found in this cell."]}, "run_times": {"relaxation_and_ground_state": ["The learned potential PET-OMat, first guess at the structure, which DFT may not use (18 atoms): 8 s on 4 vCPUs (AMD EPYC).", "r²SCAN+U single point, 4 runs (18 atoms, spin-polarised): from 2.5 min (32 k-points, light settings) to 3.0 min (18 k-points) on 4 vCPUs (Intel Xeon), summing to 11 min.", "r²SCAN+U single point, 9 runs (spin-polarised): from 37 s (36 atoms, 9 k-points, light settings) to 2.1 min (36 atoms, 16 k-points, light settings) on 16 vCPUs (Intel Xeon), summing to 10 min.", "r²SCAN+U search for the lowest filling of the orbitals, 2 runs (4 k-points, spin-polarised, light settings): 93 s (36 atoms) and 5.0 min (18 atoms) on 4 vCPUs (Intel Xeon).", "r²SCAN+U relaxation, 6 runs (spin-polarised): from 1.9 min (18 atoms, 36 k-points, 2 steps) to 8.8 min (36 atoms, 32 k-points, 2 steps) on 16 vCPUs (Intel Xeon), summing to 22 min.", "r²SCAN+U single point with band energies, 3 runs (36 atoms, spin-polarised): from 2.4 min (9 k-points, bands at 6 k-points) to 3.3 min (32 k-points, bands at 14 k-points) on 16 vCPUs (Intel Xeon), summing to 8.6 min.", "r²SCAN+U+SOC single point with band energies (36 atoms, 9 k-points, bands at 6 k-points): 13 min on 16 vCPUs (Intel Xeon).", "Together these used 15 vCPU-hours."]}}